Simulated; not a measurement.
{"formula": "BaSrOTe", "space_group": "Cmcm", "property": "band gap", "method": {"name": "HSE06, without phonons or spin–orbit coupling, but for the values that name the coupling", "program": "dft", "known_error": "In our tests on 150 semiconductors to which it gave 1 to 4 eV, HSE06 missed the measured gap by 0.3 eV on average, and was up to about 1 eV too narrow in ionic ones."}, "notes": ["The change that spin–orbit coupling makes to the gap is from HSE06 made self-consistent with it.", "In our tests on 16 gaps under 4 eV, HSE06 with the coupling was 0.2 eV narrower than measured on average, and it can be 1 eV narrower in an ionic crystal."], "structure": {"cell": {"a": 4.481, "b": 14.942, "c": 7.255}, "sites": [["Ba", "4c", 0, 0.3135, 0.25], ["Sr", "4a", 0, 0, 0], ["O", "4c", 0, 0.894, 0.25], ["Te", "4c", 0, 0.6205, 0.25]], "relaxed_in": "r²SCAN+rVV10", "starting_structure": "a calculated one from the Open Quantum Materials Database"}, "values": {"band_gap_eV": 2.95, "gap_type": "direct", "valence_top_at": "Γ", "conduction_bottom_at": "Γ", "least_direct_gap_eV": 2.95, "band_gap_with_spin_orbit_eV": 2.84, "least_direct_gap_with_spin_orbit_eV": 2.84}, "ground_state": {"method": "r²SCAN+rVV10", "program": "dft", "energy_above_hull_meV_per_atom": 96, "band_gap_eV": 2.55, "band_gap_with_spin_orbit_eV": 2.45, "magnetic_order": "none"}, "run_times": {"this_property": ["HSE06 single point, 2 runs (8 atoms): 11 s (48 k-points) and 11 s (36 k-points) on 16 vCPUs (AMD EPYC).", "HSE06+SOC single point (8 atoms, 36 k-points): 52 s on 16 vCPUs (AMD EPYC).", "Together these used 20 vCPU-minutes."]}}